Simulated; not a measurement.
{"formula": "SnO2", "space_group": "P4_2/mnm", "property": "a dopant's or impurity's charge states, levels and formation energy", "of": {"defect": "interstitial C"}, "series": ["Guests between the atoms in SnO2 (P4_2/mnm)", "C between the atoms in different crystals"], "results": {"r²SCAN": {"method": {"name": "r²SCAN supercell at one k-point, searched from several starting structures in PBEsol, corrected for its size, and set against HSE06's band edges, with the energies of the states that are stable or nearly so from a larger supercell of 144 atoms", "program": "VASP 6.6.1 for the supercells and the alignment of the band edges, and our DFT code for the host's permittivities, gap in HSE06 and competing phases, with our own scripts for the search, the relaxations and the size correction", "known_error": "As it's run here, against 10 measured levels of interstitials (all in Si or Ge), this method was 0.08 eV off on average, or 7% of the gap (18% at worst), where guessing mid-gap is 27% off. Any that it didn't find in the gap (2) count as at its edge. That passed our mark. The tests of the method as it's run here weren't blind: the calculation, and our rules for which values count, were refined after results on those cases had been seen, though nothing was fitted to them. Formation energies were checked only for 8 interstitial 3d metals in Si, and were 0.43 eV (16%) from measured ones on average, and mostly too low.", "formation_energies": "They are VASP's, all lowered by 0.34 eV, which is our DFT code's difference from it on single points at a charge of +4, each with its own elements. That is because VASP's PAW files here are lighter. The codes' difference can change with the guest's valence and bonds, so at another charge most of that shift may not apply."}, "values": {"host_band_gap_in_HSE06_eV": 2.85, "stable_charges": [4, 2, 1, 0], "further_charges_may_be_stable": true, "transition_levels": [{"charges": "+4/+2", "above_valence_band_eV": 2.27, "below_conduction_band_eV": 0.58}, {"charges": "+2/+1", "rests_on": "a hydrogen-like model with r²SCAN's band mass", "above_valence_band_eV": 2.75, "below_conduction_band_eV": 0.1, "kind": "shallow donor"}, {"charges": "+1/0", "rests_on": "a hydrogen-like model with r²SCAN's band mass", "above_valence_band_eV": 2.83, "below_conduction_band_eV": 0.02, "kind": "shallow donor"}], "formation_energy_with_fermi_level_at_valence_band_top_eV": {"+4": -4.8, "+2": -0.26, "+1": 2.5, "0": 5.32}, "formation_energy_with_fermi_level_in_mid_gap_eV": 0.9, "growth_for_these_energies": {"favours_the_defect": "most", "chemical_potentials_from_elements_at_0_K_eV": {"C": 0.0}, "in_equilibrium_with": ["elemental C"]}}, "bader_charges": {"method": "Bader's partition of r²SCAN's density in our DFT code, on VASP's structures and spins, in units of e. They are usually much smaller than formal charges.", "by_the_cell's_charge": {"+4": {"guest": 2.31, "nearest_neighbours": [{"element": "O", "count": 3, "mean_charge": -1.25, "in_the_perfect_crystal": -1.31}]}, "+2": {"guest": 1.24, "nearest_neighbours": [{"element": "O", "count": 3, "mean_charge": -1.21, "in_the_perfect_crystal": -1.31}]}}}, "second_code": {"method": "Our DFT code repeated the stable states in r²SCAN as single points on VASP's structures and spins, with its own PAW files and its own energies of the elements. It then searched each for a lower electronic state, with the spin free and the atoms held. The structures, the band edges, any change in a larger supercell and any hydrogen-like estimate are taken from the first calculation, so those aren't checked.", "formation_energy_from_the_elements_in_mid_gap": {"dft_eV": 0.9, "difference_as_percent": -27.1}, "search_by_charge": {"+4": "It found no state more than 0.05 eV lower.", "+2": "It found no state more than 0.05 eV lower."}}}, "HSE06": {"method": {"name": "HSE06 supercell at one k-point, with the atoms relaxed from where r²SCAN left them after a search in PBEsol, and corrected for its size, with r²SCAN's changes of energy in a larger supercell of 144 atoms", "program": "Our DFT code, after the semilocal runs in VASP 6.6.1, with our own scripts for the search, the relaxations and the size correction", "known_error": "As it's run here, against 9 measured levels of interstitials (all in Si or Ge), this method was 0.13 eV off on average, or 12% of the gap (28% at worst), where guessing mid-gap is 26% off. Any that it didn't find in the gap (2) count as at its edge. That missed our pass mark, since it lacked over a fifth of the levels. It gave no value for 1 more. The tests of the method as it's run here weren't blind: the calculation, and our rules for which values count, were refined after results on those cases had been seen, though nothing was fitted to them."}, "values": {"host_band_gap_eV": 2.86, "stable_charges": null, "transition_levels": [{"charges": "+4/+2", "above_valence_band_eV": null, "below_conduction_band_eV": null}, {"charges": "+2/+1", "above_valence_band_eV": null, "below_conduction_band_eV": null}, {"charges": "+1/0", "above_valence_band_eV": null, "below_conduction_band_eV": null}]}, "second_code": {"method": "For a random sample, VASP repeated this study in HSE06 with its own PAW files, from the same structures of r²SCAN's, which it relaxed. It shares the host's gap, the step from the supercell's k-point to the valence-band top, the permittivity and r²SCAN's changes in a larger supercell. It tried only the spins that r²SCAN had, and made no search for a lower state.", "formation_energy_from_the_elements_in_mid_gap": {"dft_eV": 0.71, "VASP_eV": 0.98, "difference_as_percent": 38.4}, "result": "Neither code has a settled deep level."}}, "DD-RSH-CAM": {"method": {"name": "DD-RSH-CAM supercell at one k-point, with the atoms relaxed from where r²SCAN left them after a search in PBEsol, and corrected for its size, with r²SCAN's changes of energy in a larger supercell of 144 atoms", "program": "Our DFT code, after the semilocal runs in VASP 6.6.1, with our own scripts for the search, the relaxations and the size correction", "known_error": "As it's run here, against 9 measured levels of interstitials (all in Si or Ge), this method was 0.23 eV off on average, or 20% of the gap (54% at worst), and mostly too high, where guessing mid-gap is 26% off. Any that it didn't find in the gap (2) count as at its edge. That missed our pass mark, since it lacked over a fifth of the levels. It gave no value for 1 more. The tests of the method as it's run here weren't blind: the calculation, and our rules for which values count, were refined after results on those cases had been seen, though nothing was fitted to them."}, "values": {"host_band_gap_eV": 4.14, "stable_charges": null, "transition_levels": [{"charges": "+4/+2", "above_valence_band_eV": null, "below_conduction_band_eV": null}, {"charges": "+2/+1", "above_valence_band_eV": null, "below_conduction_band_eV": null}, {"charges": "+1/0", "above_valence_band_eV": null, "below_conduction_band_eV": null}]}, "second_code": {"method": "For a random sample, VASP repeated this study in DD-RSH-CAM with its own PAW files, from the same structures of r²SCAN's, which it relaxed. It shares the host's gap, the step from the supercell's k-point to the valence-band top, the permittivity and r²SCAN's changes in a larger supercell. It tried only the spins that r²SCAN had, and made no search for a lower state.", "result": "Neither code has a settled deep level."}}}, "formation_energy_from_the_elements_in_mid_gap": {"about": "The guest comes from its element at 0 K, and any atom that it replaces returns to its own, so no compound limits their chemical potentials. The Fermi level is in the middle of HSE06's gap, and each method has its own lowest charge there. The elements have r²SCAN's structures and magnetic orders in each method, but for weak moments and moves worth under 0.05 eV, and any change that r²SCAN found in a larger supercell is added in each. Unless it's noted otherwise, the r²SCAN and rev-vdW-DF2 values are VASP's, shifted by our DFT code's difference from it on single points in r²SCAN. The HSE06 value comes from the same code and supercells as its levels, with no dispersion forces. The rev-vdW-DF2 value comes from single points in VASP on r²SCAN's structures and spins, at each charge within 0.5 eV of the lowest in r²SCAN. HSE06's and rev-vdW-DF2's formation energies haven't been checked against measurements. The shift of VASP's values is 0.34 eV downwards.", "r²SCAN": {"program": "VASP, shifted towards our DFT code", "charge": 4, "energy_eV": 0.9}, "HSE06": {"program": "our DFT code", "charge": 4, "energy_eV": 0.71, "by_charge_with_fermi_level_at_valence_band_top_eV": {"+4": -5.01}}, "rev-vdW-DF2": {"program": "VASP, shifted towards our DFT code", "charge": 4, "energy_eV": 0.49}, "agreement": {"on_the_sign": "they agree", "spread_eV": 0.41, "spread_as_percent_of_the_mean_size": 59}}, "explaining_quantities": {"about": "These are for the first supercell, and the charges that came out stable, except those whose energy is only an estimate. Each functional relaxes from the last one's structure, and stops once it's predicted to gain under 8 meV more (16 in r²SCAN, after its first step), so distances may be a few hundredths of an Å off its own minimum, or still the last one's. One k-point can split bonds that should be equal, by as much as 6% for a soft centre in a narrow gap, and so a splitting of that size doesn't show a real distortion. A guest's move off its site may be false too. Orbitals are Kohn–Sham ones at the supercell's one k-point, which misses the band edges, and count from that functional's own valence-band top with no correction for the cell's charge, so they aren't transition levels. The nearest atoms needn't all be bonded.", "host_band_edges_on_r²SCAN's_structure_with_the_mean_potentials_aligned": {"r²SCAN": {"valence_band_top_eV": 0.0, "conduction_band_bottom_eV": 1.8}, "HSE06": {"valence_band_top_eV": -0.92, "conduction_band_bottom_eV": 1.93}}, "host_static_permittivity_in_r²SCAN_principal_values": [9.6, 12.0, 12.0], "r²SCAN": {"moments_and_shares": "within VASP's atomic spheres", "by_charge": {"+4": {"nearest_atoms_Å": {"O": [1.3, 1.3, 1.31, 2.68]}, "largest_move_of_a_host_atom_Å": 1.83, "the_cell's_moment_μB": 0, "highest_filled_orbital": {"eV": -0.26, "percent_on_the_guest": 0}, "lowest_empty_orbital": {"eV": 2.46, "percent_on_the_guest": 1}}, "+2": {"nearest_atoms_Å": {"O": [1.41, 1.41, 1.43], "Sn": [2.1]}, "largest_move_of_a_host_atom_Å": 1.2, "the_cell's_moment_μB": 0, "highest_filled_orbital": {"eV": 0.99, "percent_on_the_guest": 16}, "lowest_empty_orbital": {"eV": 2.66, "percent_on_the_guest": 2}}}}, "HSE06": {"moments_and_shares": "Hirshfeld's and Voronoi's, in our DFT code", "by_charge": {"+4": {"is_settled": false, "nearest_atoms_Å": {"O": [1.29, 1.29, 1.3, 2.66]}, "largest_move_of_a_host_atom_Å": 1.83, "the_cell's_moment_μB": 0, "highest_filled_orbital": {"eV": -0.24, "percent_on_the_guest": 0}, "lowest_empty_orbital": {"eV": 3.59, "percent_on_the_guest": 1}}, "+2": {"is_settled": false, "nearest_atoms_Å": {"O": [1.41, 1.41, 1.43], "Sn": [2.1]}, "largest_move_of_a_host_atom_Å": 1.18, "the_cell's_moment_μB": 0, "highest_filled_orbital": {"eV": 1.34, "percent_on_the_guest": 24}, "lowest_empty_orbital": {"eV": 3.78, "percent_on_the_guest": 2}}}}, "DD-RSH-CAM": {"moments_and_shares": "Hirshfeld's and Voronoi's, in our DFT code", "by_charge": {"+4": {"is_settled": false, "nearest_atoms_Å": {"O": [1.27, 1.28, 1.29, 2.62]}, "largest_move_of_a_host_atom_Å": 1.82, "the_cell's_moment_μB": 0, "highest_filled_orbital": {"eV": -0.22, "percent_on_the_guest": 0}, "lowest_empty_orbital": {"eV": 4.94, "percent_on_the_guest": 1}}, "+2": {"is_settled": false, "nearest_atoms_Å": {"O": [1.41, 1.41, 1.42], "Sn": [2.11]}, "largest_move_of_a_host_atom_Å": 1.16, "the_cell's_moment_μB": 0, "highest_filled_orbital": {"eV": 1.74, "percent_on_the_guest": 25}, "lowest_empty_orbital": {"eV": 5.12, "percent_on_the_guest": 2}}}}}, "structure": {"host": {"relaxed_in": "r²SCAN", "relaxed_by": "our DFT code", "cell": {"a": 4.759, "c": 3.201}, "sites": [["Sn", "2a", 0, 0, 0], ["O", "4f", 0.3059, 0.3059, 0]], "starting_structure": "a measured one from the Crystallography Open Database"}, "defect_in_r²SCAN": {"supercell_vectors_Å": [[9.519, 0.0, 0.0], [0.0, 9.519, 0.0], [0.0, 0.0, 9.603]], "the_16_nearest_atoms_from_the_guest_by_charge_Å": {"+4": [["O", -0.61, -0.12, -1.14], ["O", -0.6, -0.12, 1.14], ["O", 1.29, 0.2, 0.0], ["O", -1.54, 2.2, -0.01], ["O", 1.03, -2.28, 1.58], ["O", 1.03, -2.27, -1.61], ["Sn", 0.14, -3.08, -0.01], ["Sn", -2.38, 1.18, 1.58], ["Sn", -2.37, 1.17, -1.59], ["O", -1.72, -2.59, -0.01], ["O", 0.93, 2.54, 1.6], ["O", 0.94, 2.55, -1.61], ["Sn", 2.46, 1.16, 1.66], ["Sn", 2.46, 1.16, -1.68], ["O", -3.22, 0.18, -0.01], ["Sn", 0.07, 3.39, -0.01]], "+2": [["O", 1.22, 0.71, 0.0], ["O", -0.69, 0.21, -1.21], ["O", -0.69, 0.21, 1.24], ["Sn", 0.3, -2.08, -0.01], ["O", 1.08, -1.97, 1.82], ["O", 1.08, -1.96, -1.84], ["O", -1.63, -2.42, -0.01], ["O", -1.54, 2.55, 0.0], ["Sn", -2.33, 1.5, -1.58], ["Sn", -2.34, 1.5, 1.58], ["Sn", 2.36, 1.5, -1.63], ["Sn", 2.36, 1.51, 1.62], ["Sn", 0.05, -0.91, 3.18], ["O", -3.29, 0.56, 0.0], ["Sn", 0.05, -0.93, -3.22], ["O", 0.95, 3.0, -1.58]]}}}, "notes": {"on all the methods": ["Charges from +4 to 0 were calculated, in a supercell of 72 atoms whose images lie 9.5 Å apart. There, at one mean-value k-point, away from Γ, VASP relaxed 52 defect structures with PBEsol, and then, with r²SCAN, the best at each charge that the defect held. A relaxation stops, often at its first step in the second functional, once it is predicted to gain under 4 meV more in the first or 8 meV in the second (16 after its first step), and that gain is counted. One that runs out of steps may have up to 50 meV left. The size correction (after Kumagai and Oba) uses a static permittivity of 9.6 to 12.0 by axis. Of the structures in PBEsol, 24 began from random places, at charges of +4 and +2. Where PBEsol left other forms near the best there, the lowest few were relaxed in r²SCAN too. Last, five in PBEsol began from the best structure of a nearby charge. That stage found no clearly lower state that is counted. Since the first supercell's size can decide between close structures, one more of them, at a charge of +4, was relaxed in r²SCAN in a larger one too. No clearly lower state came of that.", "No run was made at a negative charge, since the search stops where PBEsol shows no level of the defect's own for more electrons, so such a state isn't ruled out.", "Only its likeliest places and some random ones were calculated, so a lower one may have been missed.", "A guest that takes a host atom's site, and leaves that atom between the others, can count as this defect too, but the search often misses such forms. The values aren't compared with those of the two as separate defects, which may cost less.", "Only the nearest neighbours are listed, so longer bonds may be left out.", "Every value leaves out spin–orbit coupling, which in r²SCAN hardly changes the host's gap.", "The host was relaxed with its symmetry kept. On a coarser k-mesh that both codes took, VASP's gap with the supercell's PAW files differs from our DFT code's in HSE06 by −0.016 eV (−0.5%), and in DD-RSH-CAM by −0.038 eV (−0.9%).", "DD-RSH-CAM's share of exact exchange comes from the electronic permittivity in r²SCAN, and wasn't made self-consistent. Fitted to the screening in the random-phase approximation on r²SCAN's bands, its inverse range is 1.46 Å⁻¹.", "The search can still miss a lower structure. In 91 settled defects of a random sample, twelve further random starting structures at each charge that they held lowered the least energy at some Fermi level by over 0.1 eV in 11, in r²SCAN's first supercell. The median of those falls was 0.4 eV (17% of the gap), and the largest 1.9 eV. Counting unstable charges too, 27 of 424 states fell by over 0.1 eV. This record's values include no such further random structures.", "To scale any error here, 0.1 eV is 3.5% of this crystal's gap in HSE06. The tests and other runs of ours that the methods' notes cite mostly used earlier builds of the programs."], "on r²SCAN": ["Aligned by the mean electrostatic potential, HSE06's valence-band top lies 0.92 eV below r²SCAN's, and its conduction-band bottom 0.13 eV above r²SCAN's, whose gap is 1.80 eV with the supercell's settings. Unless it is said below, a deep level stays put while those edges move, so its depth changes by that edge's shift.", "With r²SCAN, VASP also relaxed the states that are stable or nearly so in a larger supercell, of 144 atoms whose images lie 13.5 Å apart, and corrected them likewise. That changed their energies by +0.09 eV at +4 and +0.09 eV at +2. The results include those changes, while the structures are the first cell's. Any other charge takes the change of the nearest one that was repeated. Counting from the valence-band top, the first cell alone gave (+4/+2) unsettled at 2.27 eV; (+2/+1) shallow, about 0.099 eV from the conduction-band bottom by a hydrogen-like model; (+1/0) shallow, about 0.025 eV from the conduction-band bottom by a hydrogen-like model.", "The level (+4/+2) is where those two charges cross, but the charge +3 may be stable between them, since the search for a trapped electron found, as its lowest, one that has at most a quarter of its orbital on any one atom, and whose depth this method can't give. Such a carrier can still be a small polaron that one atom shares with its neighbours. By r²SCAN or r²SCAN+rVV10, with the self-interaction taken out, most that we examined had over two thirds of their orbital on seven atoms. The charge of +2 may not be stable at all, since the state at a charge of +3 may lie lower. The level (+2/+1) is shallow: no deeper state of its electron was found by a search that began in PBEsol, and a hydrogen-like model with a calculated band mass of 0.22 free-electron masses binds it by roughly 0.099 eV. The level (+1/0) is shallow: no deeper state of its electron was found by a search that began in PBEsol, and a hydrogen-like model with a calculated band mass of 0.22 free-electron masses binds it by roughly 0.025 eV.", "At a charge of +2, it has 3 O at 1.42 Å, and one Sn atom has moved 1.2 Å away from it. At a charge of +4, it has 3 O at 1.30 Å, and one Sn atom has moved 1.8 Å away from it.", "At a charge of 0 it or the atoms near it can rearrange, but the best such structure that was found misses being stable by 0.51 eV where it comes nearest: it has 1 O at 1.23 Å, and one O atom has moved 1.0 Å away from it.", "These further numbers aren't settled. At a charge of +3 the search for a trapped electron found one that is bound by 0.64 eV, but only 18% of it lies on its leading atom. The distortion that traps the electron costs 2.15 eV, so that its light would peak at 0.06 eV.", "With the Fermi level less than 1.20 eV above the valence-band top its energy is below zero, so it would form until it had pushed the Fermi level back.", "The size correction reaches 2.6 eV in the first supercell, so the energy at a charge of +4 is less sure. HSE06 often makes so wide a gap too narrow, by a few tenths of an eV or, in the widest, by over 2 eV, so levels may lie further from one edge or both than is given, and one just inside the true gap may be missed. The edges' error also passes into the formation energies of charged states, and of those with a shallow or localised carrier.", "The chemical potentials rest on energies at 0 K in r²SCAN, by our DFT code, of the elements, the host and any competing phases, each relaxed within its symmetry and searched for lower magnetic states in small cells. Those phases were picked from lists of known and predicted crystals by earlier calculations and learned potentials' estimates, so one may have been missed. Unmeasured cells that seem to be only the host with a little of the guest weren't counted."], "on HSE06": ["Our DFT code then relaxed the perfect cell and five of the defect's structures in HSE06, on the same lattice. The perfect cell's atoms hardly moved. The valence-band top and the gap of 2.86 eV are HSE06's by our DFT code for the crystal's own cell, whose atoms were relaxed likewise, but on a k-mesh and with its symmetry kept. That widened the gap by 0.01 eV.", "At each structure's end our DFT code searched for a lower electronic state, with the net spin free. The atoms were held in that search, so it can miss a state that is lower only once they have moved. For the states that count it found none more than 0.03 eV lower.", "With r²SCAN, VASP also relaxed the states that are stable or nearly so in a larger supercell, of 144 atoms whose images lie 13.5 Å apart, and corrected them likewise. That changed their energies by +0.09 eV at +4 and +0.09 eV at +2. HSE06 wasn't run in that cell, and its energies at those charges are given the same changes. Any other charge takes the change of the nearest one that was repeated.", "As the Fermi level rises through the gap, the defect's charge seems to go from +4 to +2, then +1, then 0. (+4/+2) isn't settled: at a charge of +3, the search for a trapped electron found, as its lowest, one that has at most a quarter of its orbital on any one atom, and whose depth this method can't give. Such a carrier can still be a small polaron that one atom shares with its neighbours. By r²SCAN or r²SCAN+rVV10, with the self-interaction taken out, most that we examined had over two thirds of their orbital on seven atoms. Whatever that state's energy, the charges +4 and +2 cross 2.36 eV above the valence-band top and 0.50 eV below the conduction-band bottom. The charge of +2 may not be stable at all, since the state at a charge of +3 may lie lower. (+2/+1) is shallow: no deeper state of its electron was found, and a hydrogen-like model with a calculated band mass of 0.22 free-electron masses binds it by roughly 0.099 eV. (+1/0) is shallow: no deeper state of its electron was found, and a hydrogen-like model with a calculated band mass of 0.22 free-electron masses binds it by roughly 0.025 eV. No negative state was found to be stable in the gap.", "Counting from the valence-band top, the study from r²SCAN's energies, in HSE06's gap of 2.85 eV on r²SCAN's structure, has (+4/+2) unsettled at 2.27 eV; (+2/+1) shallow, about 0.099 eV from the conduction-band bottom by a hydrogen-like model; (+1/0) shallow, about 0.025 eV from the conduction-band bottom by a hydrogen-like model.", "At a charge of +2, it has 3 O at 1.42 Å, and one Sn atom has moved 1.2 Å away from it. At a charge of +4, it has 3 O at 1.29 Å, and one Sn atom has moved 1.8 Å away from it.", "At a charge of 0 it can rearrange, but the best such structure that was found misses being stable by 0.65 eV where it comes nearest: it has 1 O at 1.23 Å, and one O atom has moved 1.0 Å away from it.", "The defect's own relaxation in HSE06 gained 0.07 eV at +4, 0.04 eV at +2, 0.03 eV at +1 and 0.02 eV at 0.", "These further numbers aren't settled. Another state at a charge of +1 isn't counted, since some of the charge is in a band. If it is counted, then by HSE06's own states, at +4, +2, +1 and 0, (+2/+1) lies 0.43 eV inside the conduction band. The energy of an electron in a wide orbital depends on the cell. At its one k-point, the perfect crystal's lowest empty level lies 1.00 eV above the conduction-band bottom, and the electron gains up to 0.15 eV by exchange with itself.", "HSE06 often makes so wide a gap too narrow, by a few tenths of an eV or, in the widest, by over 2 eV, so levels may lie further from one edge or both than is given, and one just inside the true gap may be missed."], "on DD-RSH-CAM": ["Our DFT code then relaxed the perfect cell and five of the defect's structures in DD-RSH-CAM, on the same lattice. The perfect cell's atoms moved by up to 0.01 Å, which gained 0.02 eV, and the defect's structures were given the same moves beforehand. The valence-band top and the gap of 4.14 eV are DD-RSH-CAM's by our DFT code for the crystal's own cell, whose atoms were relaxed likewise, but on a k-mesh and with its symmetry kept. That widened the gap by 0.02 eV. DD-RSH-CAM's share of exact exchange falls from 100% at short range to 24% at long range, which is the inverse of the crystal's electronic permittivity, and is half way between at 0.3 Å.", "At each structure's end our DFT code searched for a lower electronic state, with the net spin free. The atoms were held in that search, so it can miss a state that is lower only once they have moved. For the states that count it found none more than 0.03 eV lower.", "With r²SCAN, VASP also relaxed the states that are stable or nearly so in a larger supercell, of 144 atoms whose images lie 13.5 Å apart, and corrected them likewise. That changed their energies by +0.09 eV at +4 and +0.09 eV at +2. DD-RSH-CAM wasn't run in that cell, and its energies at those charges are given the same changes. Any other charge takes the change of the nearest one that was repeated.", "As the Fermi level rises through the gap, the defect's charge seems to go from +4 to +2, then +1, then 0. (+4/+2) isn't settled: at a charge of +3, the search for a trapped electron found, as its lowest, one that has at most a quarter of its orbital on any one atom, and whose depth this method can't give. Such a carrier can still be a small polaron that one atom shares with its neighbours. By r²SCAN or r²SCAN+rVV10, with the self-interaction taken out, most that we examined had over two thirds of their orbital on seven atoms. Whatever that state's energy, the charges +4 and +2 cross 3.42 eV above the valence-band top and 0.72 eV below the conduction-band bottom. The charge of +2 may not be stable at all, since the state at a charge of +3 may lie lower. (+2/+1) is shallow: no deeper state of its electron was found, and a hydrogen-like model with a calculated band mass of 0.22 free-electron masses binds it by roughly 0.099 eV. (+1/0) is shallow: no deeper state of its electron was found, and a hydrogen-like model with a calculated band mass of 0.22 free-electron masses binds it by roughly 0.025 eV. No negative state was found to be stable in the gap.", "Counting from the valence-band top, the study from r²SCAN's energies, in HSE06's gap of 2.9 eV, has (+4/+2) unsettled at 2.27 eV; (+2/+1) shallow, about 0.099 eV from the conduction-band bottom by a hydrogen-like model; (+1/0) shallow, about 0.025 eV from the conduction-band bottom by a hydrogen-like model.", "At a charge of +2, it has 3 O at 1.41 Å, and one Sn atom has moved 1.2 Å away from it. At a charge of +4, it has 3 O at 1.28 Å, and one Sn atom has moved 1.8 Å away from it.", "At a charge of 0 it can rearrange, but the best such structure that was found misses being stable by 0.02 eV where it comes nearest: it has 1 O at 1.22 Å, and one O atom has moved 0.9 Å away from it.", "The defect's own relaxation in DD-RSH-CAM gained 0.24 eV at +4, 0.12 eV at +2, 0.09 eV at +1 and 0.06 eV at 0.", "These further numbers aren't settled. Another state at a charge of +1 isn't counted, since some of the charge is in a band. If it is counted, then by DD-RSH-CAM's own states, at +4, +2, +1 and 0, (+2/+1) lies 0.17 eV inside the conduction band. The energy of an electron in a wide orbital depends on the cell. At its one k-point, the perfect crystal's lowest empty level lies 1.06 eV above the conduction-band bottom, and the electron gains up to 0.45 eV by exchange with itself.", "In our tests on oxides of Zn, Cd or main-group metals, DD-RSH-CAM's gap was usually wider than the measured one, in nine of them by 0.7 eV on average. So this gap may be too wide, and levels may lie nearer one edge or both than is given."]}, "run_times": ["HSE06 single point, with a search for lower states, in our DFT code (72 atoms): 282 s on 8 vCPUs (AMD EPYC).", "HSE06 relaxation, with a search for lower states, in our DFT code, 6 runs (72 to 73 atoms): 14 to 22 s each on one H200.", "HSE06 band edges of the host in our DFT code (6 atoms): 7 s on 16 vCPUs (AMD EPYC).", "HSE06 relaxation of the host's own cell in our DFT code (6 atoms): 16 s on 8 vCPUs (AMD EPYC).", "HSE06 band edges of the host in our DFT code (6 atoms): 15 s on 8 vCPUs (AMD EPYC).", "DD-RSH-CAM single point, with a search for lower states, in our DFT code (72 atoms): 334 s on 8 vCPUs (AMD EPYC).", "DD-RSH-CAM relaxation, with a search for lower states, in our DFT code (72 atoms): 16 s on one H100.", "DD-RSH-CAM band edges of the host in our DFT code (6 atoms): 11 s on 16 vCPUs (AMD EPYC).", "DD-RSH-CAM relaxation of the host's own cell in our DFT code (6 atoms): 16 s on 8 vCPUs (AMD EPYC).", "DD-RSH-CAM band edges of the host in our DFT code (6 atoms): 15 s on 8 vCPUs (AMD EPYC).", "DD-RSH-CAM relaxation, with a search for lower states, in our DFT code, 5 runs (73 atoms): 26 to 37 s each on one H200.", "HSE06 single point of a reference in our DFT code (4 atoms): 24 s on 8 vCPUs (AMD EPYC).", "r²SCAN single point, with a search for lower states, in our DFT code, 3 runs (72 to 73 atoms): 32 to 40 s each on 8 vCPUs (AMD EPYC).", "r²SCAN single point of a reference in our DFT code (4 atoms): 4 s on 8 vCPUs (AMD EPYC)."]}